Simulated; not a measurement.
{"molecule": "TaCl2(OH)", "what": "The cross section and rate for the ionisation of dichloro(hydroxo)tantalum by electrons, with its polarisability, in the gas", "formula": "HCl2OTa", "ligands": {"OH": "hydroxo"}, "about": "Each species is calculated as one molecule in vacuum, in its lowest form found. Molecules are chosen to fill series, and some have never been made.", "series": ["The ions of MCl2(OH), in the gas", "The ions of TaCl2X, in the gas", "The ions of TaClₙ(OH), in the gas", "The ions of TaCl₃₋ₙ(OH)ₙ, in the gas"], "method": {"structure": "The lowest form found of the neutral, a singlet, from starts that the learned potential OrbMol-v2 proposed. It was relaxed in ωB97X-D3(BJ), in PySCF.", "cross_section": "The binary-encounter-Bethe (BEB) model of Kim and Rudd (Phys. Rev. A 50, 3954), a formula with no fitted constant, on the binding and kinetic energies of Hartree–Fock orbitals from PySCF 2.15.1. Those are in def2-TZVP. The level with the largest share (93%) of the orbital that ωB97X-D3(BJ)'s ion lacks is moved to ωB97M-V's vertical ionisation energy, as is any that lies above that, and the others keep Hartree–Fock's energies, which are often too deep. The rates depend strongly on those levels, so they're rougher than the peak. It's the total over all the ions that a collision gives, but leaves out excitation followed by autoionisation. Orbitals of like energies are listed together. Atoms beyond Ne have that basis uncontracted, and SBKJC core potentials, after Huo and Kim (Chem. Phys. Lett. 319, 576). Ionisation from those cores is left out.", "on_G₀W₀'s_levels": "The same sum, on ωB97X-D3(BJ)'s orbitals in that basis, with their binding energies from PySCF's G₀W₀ (density-fitted, by analytic continuation), and with no level moved. Each estimates a band of the photoelectron spectrum, without spin–orbit coupling, though beyond about 20 eV a real band often breaks up into satellites. Levels that DFT puts deeper than 40 eV only keep DFT's energies, and are marked so. A level's make-up is Löwdin's, in the free atoms' orbitals. Each spin has levels of its own, which only roughly stand for the ion's multiplets.", "dipole_and_polarisability": "ωB97M-V without its VV10 term, in PySCF, with all electrons in x2c-TZVPPall and diffuse functions. The polarisability is the electronic part alone, from the dipole in small static fields."}, "checks_against_measurements": ["On 1 measured peak cross section of a transition metal's compound, BEB on Hartree–Fock's levels is off by 0.30 Å² (2.0%), but that is too few to judge. BEB on G₀W₀'s levels is off by 9.7%.", "The rates, and the cross sections away from the peak, aren't checked.", "On 23 measured first photoelectron bands of transition metals' compounds (mostly closed shells), G₀W₀ is off by a mean of 0.25 eV (2.6%) and at most 0.7 eV, which passes the limit of 5% that was set beforehand. Their deeper levels aren't checked.", "On 16 measured polarisabilities (of hydrides, halides, three metallocenes and OsO4), ωB97M-V is off by a mean of 0.31 Å³ (3.6%), which passes the limit of 6% that was set beforehand, as do its trends. It had no case like this one, so this counts as unchecked."], "doubts": ["Some of these results are doubtful; see the notes after them."], "vertical_ionisation_energy_eV": {"ωB97M-V": 7.37, "PBE0-D3(BJ)": 7.21, "r²SCAN-D4": 7.16, "B2GP-PLYP-D3(BJ)": 7.18, "CCSD(T)": 7.26}, "Hartree–Fock_orbitals_[binding_eV,kinetic_eV,electrons]": [[8.4, 33.7, 2, "moved to the ionisation energy"], [12.7, 23.8, 2], [13.0, 22.5, 2], [13.2, 22.6, 4], [13.8, 31.9, 2], [14.7, 25.3, 2], [15.2, 56.2, 2], [15.6, 51.1, 2], [20.4, 55.4, 2], [29.3, 15.9, 4], [36.5, 75.2, 2], [49.8, 46.9, 2], [50.9, 45.9, 4], [89.2, 35.9, 2], [560.5, 794.3, 2]], "BEB_cross_section_Å²": {"8 eV": 0.165, "10 eV": 0.705, "12 eV": 1.18, "15 eV": 2.47, "20 eV": 5.47, "30 eV": 9.27, "50 eV": 12.2, "70 eV": 12.8, "100 eV": 12.3, "200 eV": 9.72, "500 eV": 5.7, "1000 eV": 3.45}, "its_peak": {"eV": 72, "Å²": 12.8}, "BEB_rate_coefficient_for_Maxwellian_electrons_m³_per_s": {"kT = 2 eV": {"value": 7.7e-16, "with_the_methods'_highest_and_lowest_ionisation_energies": [7.7e-16, 8.8e-16]}, "kT = 3 eV": {"value": 4.3e-15, "with_the_methods'_highest_and_lowest_ionisation_energies": [4.3e-15, 4.6e-15]}, "kT = 5 eV": {"value": 2.2e-14, "with_the_methods'_highest_and_lowest_ionisation_energies": [2.2e-14, 2.3e-14]}, "kT = 10 eV": {"value": 9.8e-14, "with_the_methods'_highest_and_lowest_ionisation_energies": [9.8e-14, 1e-13]}}, "on_G₀W₀'s_levels": {"G₀W₀_levels_[binding_eV,kinetic_eV,electrons,make-up]": [[7.1, 30.6, 2, "68% Ta 5d, 28% Ta 6s"], [12.2, 24.4, 4, "94% Cl 3p"], [12.6, 23.0, 4, "88% Cl 3p"], [12.9, 37.4, 2, "66% Cl 3p, 30% O 2p"], [13.7, 56.8, 2, "86% O 2p"], [13.9, 25.5, 2, "80% Cl 3p"], [14.2, 45.7, 2, "55% O 2p, 22% Cl 3p"], [18.8, 56.8, 2, "69% O 2p"], [24.9, 16.0, 4, "90% Cl 3s"], [31.6, 76.0, 2, "74% O 2s"], [45.8, 46.5, 4, "99% Ta 5p", "DFT's"], [46.6, 46.0, 2, "95% Ta 5p", "DFT's"], [80.4, 36.5, 2, "98% Ta 5s", "DFT's"], [524.3, 793.8, 2, "100% O 1s", "DFT's"]], "BEB_cross_section_Å²": {"8 eV": 0.298, "10 eV": 0.924, "12 eV": 1.45, "15 eV": 3.31, "20 eV": 6.64, "30 eV": 10.8, "50 eV": 13.8, "70 eV": 14.3, "100 eV": 13.7, "200 eV": 10.7, "500 eV": 6.23, "1000 eV": 3.76}, "its_peak": {"eV": 68, "Å²": 14.3}, "BEB_rate_coefficient_for_Maxwellian_electrons_m³_per_s": {"kT = 2 eV": 1e-15, "kT = 3 eV": 5.5e-15, "kT = 5 eV": 2.7e-14, "kT = 10 eV": 1.2e-13}, "agreement": "Its first level, at 7.05 eV, is 3% below ωB97M-V's vertical ionisation energy without its spin–orbit shift. Its peak is 12% above that on Hartree–Fock's levels, and its rate at kT = 3 eV is 30% above theirs."}, "in_ωB97M-V": {"dipole_moment_D": 2.8, "mean_polarisability_Å³": 11.9}, "atoms_in_ωB97X-D3(BJ)_Å": "Ta 0.000 0.000 0.000; Cl -0.685 -2.050 0.700; Cl -1.466 1.733 -0.093; O 1.754 0.261 -0.482; H 2.669 0.381 -0.722", "notes_on_the_results": {"doubts": ["The triplet of TaCl2(OH) lies too close to its singlet to be sure of its spin.", "In ωB97M-V, TaCl2(OH) is a mixture of spins (⟨S²⟩ is 0.32, against 0.00 for a pure singlet), and no energy is corrected for that."]}, "run_times": ["ωB97X-D3(BJ) relaxations of a neutral species, with its vibrations, and its single points in four functionals and with spin–orbit coupling, and its ions at that structure, its Hartree–Fock orbitals and its dipole in small fields, in PySCF (5 atoms): 1,335 s on 4 vCPUs (AMD EPYC).", "ωB97X-D3(BJ) single points of a neutral and its cation, with the neutral's Hartree–Fock orbitals and G0W0 levels, in PySCF (5 atoms): 60 s on 4 vCPUs (AMD EPYC)."]}